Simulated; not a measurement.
{"formula": "BaPtZn", "space_group": "P6_3/mmc", "property": "optical response and colour of a metal", "method": {"name": "r²SCAN", "program": "dft", "known_error": "In our tests on 21 metals, its reflectance near 633 nm missed the measured one by 4 percentage points in the median, but by 19 to 28 in copper, TiN and AuAl₂, and in an earlier test by 38 in VN."}, "notes": ["The spectrum is that of independent particles, without local fields or spin–orbit coupling. The free electrons' damping isn't calculated, but taken as 0.1 eV. The transitions between bands are smeared by 0.1 eV, and their lifetimes, which would smooth peaks and dips, are left out.", "A reflectance is a flat surface's at normal incidence, and the colour is that of its mirror reflection in daylight. They and ε are means over polarisations. The film is free-standing and has that mean ε, and the sunlight is AM1.5G. The sphere is far smaller than the wavelength, and a value for a range is a mean over photon energy. The dip is the lowest clear local minimum from 390 to 750 nm, and its place is only rough.", "The lowest plasmon is taken as the first energy at which ε₁ rises through zero with an ε₂ under 2, or under 5 if that zero is sharp. The strongest peak of energy loss can lie far higher."], "values": {"unscreened_plasma_energy_of_free_electrons_eV": 4.07, "least_unscreened_plasma_energy_over_polarisations_eV": 3.4, "polarisation_of_plasmon_and_onset": "across c", "lowest_plasmon_eV": 6.36, "interband_onset_eV": null, "reflectance_percent": {"450 nm": 41, "550 nm": 48, "633 nm": 49, "650 nm": 50}, "permittivity_at_633_nm": {"ε1": -2.6, "ε2": 14}, "dip_in_reflectance": {"wavelength_nm": 470, "reflectance_percent": 38}, "interband_ε2": {"0.5 eV": 20, "0.75 eV": 28, "1 eV": 24, "1.25 eV": 16, "1.5 eV": 18, "2 eV": 13, "3 eV": 11, "5 eV": 3.1}, "plasmonic_quality_−ε1/ε2_at_633_nm": 0.19, "colour_CIELAB": {"L*": 74, "a*": 0, "b*": 7, "C*": 7}, "sunlight_absorbed_by_an_opaque_piece_percent": 48, "daylight_through_a_10_nm_film_percent": 38, "width_of_hyperbolic_range_eV": 0.0, "absorption_of_a_small_sphere_in_water_um2_per_um3": {"400 to 700 nm": 20, "700 to 1350 nm": 8.0}, "mean_interband_ε2_from_800_to_2500_nm": 22}, "structure": {"cell": {"a": 4.437, "c": 9.171}, "sites": [["Ba", "2a", 0, 0, 0], ["Pt", "2c", "1/3", "2/3", 0.25], ["Zn", "2d", "1/3", "2/3", 0.75]], "relaxed_in": "r²SCAN", "starting_structure": "a calculated one from the Open Quantum Materials Database"}, "ground_state": {"method": "r²SCAN", "program": "dft", "energy_above_hull_meV_per_atom": 0, "magnetic_order": "none"}, "notes_on_the_results": {"notes": ["The free electrons' plasma energy is 4.07 eV (4.4 across c and 3.4 along c). The plasmon is given for light polarised across c, where the crystal conducts best. That polarisation's ε₁ first rises through zero at 3.47 eV, but with an ε₂ of 8.2 that is too damped to count as a plasmon. The lowest zero that is sharp, or has little loss, is the plasmon at 6.36 eV. By axis, the lowest plasmons are: 6.36 eV (a zero at 3.47 eV is too damped) across c and none under 8 eV (a zero at 1.32 eV is too damped) along c.", "Up to 8 eV, the mean ε₂ of the transitions between bands has local peaks of 28 at 0.8 eV, 12 at 2.9 eV, 10 at 3.8 eV and 3.7 at 6.6 eV. For light polarised across c, the ε₂ of the transitions between bands is already over 1 at 0.3 eV, the lowest energy that is looked at, so no onset is given. A clear window, in which it stays under 1 just above the plasmon, is looked for only where the plasmon lies under 5 eV.", "At 633 nm, by axis, ε is −5.3 + 17i across c and 2.8 + 7.4i along c. Depending on the polarisation, it reflects 58% across c and 32% along c, a contrast of 26 points.", "Between 0.5 and 5 eV, a small sphere of it in water absorbs with its most prominent peak at 3.31 eV, where its cross-section for each volume is 39 μm² per μm³ and ε is −1.3 + 7.8i for the polarisation that absorbs most. By 5 eV that cross-section has risen further, to 150. The sphere's plasmon needs ε₁ near −3.5 and a small ε₂.", "From 1.32 eV to 3.47 eV, ε₁ is negative for one polarisation and positive for another, and that is the widest of several such stretches. But to count as hyperbolic it has to be larger in size than ε₂ in both, and no such range is 0.05 eV wide. Within that stretch it comes nearest at 2.36 eV, where ε is −5.9 + 11i across c and 3.8 + 5.3i along c."]}, "run_times": {"this_property": ["r²SCAN single point with independent-particle optics (6 atoms, 500 k-points, 106 bands, k·p interpolation between the k-points): 65 s on 4 vCPUs (AMD EPYC)."]}}